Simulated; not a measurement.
{"formula": "PaO2I", "space_group": "Cmcm", "property": "band gap under pressure", "method": {"name": "r²SCAN+rVV10, from cells of slightly less and more volume with the shape and atoms relaxed, at 0 K", "program": "dft", "known_error": "In our tests of r²SCAN on nine mostly stiff crystals without moments, the gap's dE/d ln V was on average 1.0 eV from the measured one and its dE/dP 7 meV per GPa, though a soft crystal's error per GPa can be many times that."}, "notes": ["Its molecules, chains or layers are only weakly bound to one another, so the modulus, and any slope per GPa, is rough.", "The slopes leave out spin–orbit coupling, which can change them.", "The remaining notes are on the crystal's structure and ground state.", "Few compounds of Pa have been made, so a missing competing phase is likelier than usual.", "Where empty 5f levels set the gap, that in r²SCAN+rVV10 can be far narrower than a hybrid functional's, and we haven't tested it against measurement.", "With spin–orbit coupling a gap in r²SCAN+rVV10 is usually too narrow, so it needn't be nearer the real one than the gap without."], "caution": "Some of these results are doubtful; see the notes after them.", "structure": {"cell": {"a": 4.172, "b": 22.058, "c": 4.097}, "sites": [["Pa", "4c", 0, 0.0707, 0.25], ["O", "4c", 0, 0.5712, 0.25], ["O", "4c", 0, 0.9666, 0.25], ["I", "4c", 0, 0.8186, 0.25]], "relaxed_in": "r²SCAN+rVV10", "starting_structure": "a guess, made by putting other elements into another crystal's structure, and relaxing or resizing it with learned potentials"}, "values": {"gap_slope_with_pressure_meV_per_GPa": 35.2, "gap_slope_with_log_volume_eV": -1.13, "least_direct_gap_slope_with_log_volume_eV": -0.04, "hydrostatic_bulk_modulus_GPa": 32.1}, "ground_state": {"method": "r²SCAN+rVV10", "program": "dft", "energy_above_hull_meV_per_atom": 0, "band_gap_eV": 1.73, "band_gap_with_spin_orbit_eV": 1.55, "magnetic_order": "none"}, "notes_on_the_results": {"notes": ["With 2% less and more volume (steps of 0.02 in ln V), and the shape and atoms relaxed, the pressure changes by +0.75 and −0.53 GPa, which is a bulk modulus of 32.1 GPa. Each 1% of volume changes a by 0.07%, b by 0.83% and c by 0.11%.", "The r²SCAN+rVV10 gap changes by +25 meV when squeezed and by −20 meV when stretched, so dE/d ln V is −1.13 eV and dE/dP is 35.2 meV per GPa.", "The least direct gap changes by +3 meV when squeezed and by +1 meV when stretched, so its dE/d ln V is −0.04 eV and its dE/dP is 1.3 meV per GPa. The two sides differ, so that slope is rough.", "A slope of under 1 eV in the volume is within the method's error, so even its sign is unsure."]}, "run_times": {"this_property": ["r²SCAN+rVV10 relaxation in a fixed cell, 6 runs (8 atoms, 243 k-points): from 9 s (1 step) to 31 s (3 steps) on 16 vCPUs (Intel Xeon), summing to 2.1 min.", "r²SCAN+rVV10 single point with band energies, 3 runs (8 atoms, bands at 42 k-points): from 7 s (60 k-points) to 7 s (42 k-points) on 4 vCPUs (AMD EPYC), summing to 21 s.", "Together these used 34 vCPU-minutes."]}}